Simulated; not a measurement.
{"material": "AlN with La on 16.7% of the cation sites, as a (0001) film at +1% biaxial strain", "wanted": "its permittivity, stiffness and piezoelectric constants", "series": ["AlN with 8 X on cation sites, in a cell of 48 formula units, as a film at +1% strain: the element X changes", "AlN with n La on cation sites, in a cell of 48 formula units, as a film at +1% strain: the number n changes", "AlN with 8 La on cation sites, in a cell of 48 formula units, as a film: the strain changes", "Wurtzites with 8 La on cation sites, in a cell of 48 formula units, as a film at +1% strain: the host changes"], "method": "Plane-wave PAW DFT in our DFT code, at 0 K, in a neutral periodic cell of 48 formula units, Al40La8N48, with a smooth cutoff centred at 570 eV (510 in HSE06). Structures were searched with the learned potential PET-MAD, and relaxed on the forces of r²SCAN+rVV10. The cations are in one fixed quasi-random arrangement. The film is a bulk cell with no surfaces, whose plane is held at this strain from the same composition's stress-free wurtzite phase (positive is tensile). Its height is free. Values in r²SCAN, PBEsol and LDA are each relaxed again in that functional, on its own lattice. Gaps are between the last filled and the first empty level on four k-points that include Γ, after a search for lower electronic states, and HSE06's are on the r²SCAN+rVV10 structures. Optical permittivities and Born charges are by perturbation theory, on k-points that our DFT code refines. The ions' harmonic response, the stiffness and the Berry phases are by finite differences on the k-point (¼, ¼, ¼).", "definitions": "Permittivities are relative and at fixed strain, stiffnesses are at fixed field, and piezoelectric constants are the proper ones. All are those of one domain, with no part from moving walls, hopping defects or a change of phase. Axis 3 is c, from a cation to the anion that it bonds along c, and the tensors are averaged about it. d33f = e33/C33 and e31f = e31 − e33·C13/C33 are a clamped film's, kt² = e33²/(e33² + ε₀·ε33·C33), and the sound speed is the longitudinal one at open circuit. Stiffnesses are the slopes of the stress in the strained state, and C13 is that of σ3. The effective polar frequency is that at which one vibration with all the Born charges' strength would give the ions' part of the permittivity. The shifts are means along axis 3, for a field or a strain along it, and linearity is tested only there. Coordinations are Hoppe's effective ones.", "known_errors": ["Mean errors of r²SCAN+rVV10 against measurements at room temperature, with marks that were set beforehand: undoped wurtzites' stiffness, 5% on 15 values (mark 10%); undoped wurtzites' piezoelectric constants, 17% on 6 values (mark 20%); undoped wurtzites' static permittivity, 8% on 5 values (mark 15%); AlScN's stiffness, 5% on 14 values (mark 10%) and 8% on 6 changes with doping (mark 50%); AlScN's piezoelectric constants e, 10% on 11 values (mark 20%) and 22% on 2 changes with doping (mark 50%); AlScN's piezoelectric constants d, 13% on 7 values (mark 30%); d33 in wurtzite alloys other than AlScN, 57% on 4 values (mark 30%), which misses; their gain in d33, 37% on 6 changes with doping (mark 50%); AlN alloys' coupling, 36% on 7 values (mark 30%) and 65% on 2 changes with doping (mark 50%), which misses; AlN alloys' sound speed, 6% on 5 values (mark 7%) and 20% on 3 changes with doping (mark 50%); AlN alloys' static permittivity, 19% on 8 values (mark 20%); wurtzites' optical permittivity, 12% on 11 values (mark 10%) and 37% on 5 changes with doping (mark 50%), which misses.", "For AlN and its alloys alone, the sizes were off by these amounts: static permittivity −35 to +15% (9 values); constants e −13 to +24% (14 values); constants d −22 to +28% (9 values); coupling −4 to +94% (7 values); stiffness −16 to +14% (19 values); optical permittivity −6 to −3% (3 values).", "Most alloys' measured values are films' or resonators', and laboratories differ by up to about half, so that error may not all be the method's. Strained films, GaN's piezoelectric constants and hosts other than AlN, GaN and ZnO weren't checked against measurements.", "Against denser k-meshes, in three alloys, the semilocal permittivities, stiffnesses and e33 moved by 0.2% at most, and the shears' e by under 2%.", "In 8 polar cells VASP, along our DFT code's patterns of shifts, differed on average by 12.6% in the ions' part of ε33, 1.2% in e33 and 0.3% in C33.", "In 12 nitride alloys, the standard deviation between two or three quasi-random arrangements was 0 to 8% in e33, 1 to 12% in d33f and 0 to 5% in ε33."], "phases": {"wurtzite": {"static_permittivity_33": {"r²SCAN+rVV10": 13.24, "r²SCAN": 13.32, "PBEsol": 14.19, "LDA": 13.86}, "static_permittivity_11": {"r²SCAN+rVV10": 11.4, "r²SCAN": 11.44, "PBEsol": 12.07, "LDA": 11.86}, "optical_permittivity_33": {"r²SCAN+rVV10": 5.23, "r²SCAN": 5.2, "PBEsol": 5.76, "LDA": 5.67}, "optical_permittivity_11": {"r²SCAN+rVV10": 5.14, "r²SCAN": 5.11, "PBEsol": 5.65, "LDA": 5.57}, "e33_C_per_m2": {"r²SCAN+rVV10": 1.33, "r²SCAN": 1.27, "PBEsol": 1.49, "LDA": 1.55}, "e31_C_per_m2": {"r²SCAN+rVV10": -0.53, "r²SCAN": -0.51, "PBEsol": -0.59, "LDA": -0.62}, "e15_C_per_m2": {"r²SCAN+rVV10": -0.5, "r²SCAN": -0.48, "PBEsol": -0.52, "LDA": -0.56}, "d33f_pm_per_V": {"r²SCAN+rVV10": 4.51, "r²SCAN": 4.34, "PBEsol": 5.55, "LDA": 5.46}, "e31f_C_per_m2": {"r²SCAN+rVV10": -0.99, "r²SCAN": -0.94, "PBEsol": -1.15, "LDA": -1.2}, "thickness_coupling_kt2_percent": {"r²SCAN+rVV10": 4.9, "r²SCAN": 4.5, "PBEsol": 6.2, "LDA": 6.4}, "C33_GPa": {"r²SCAN+rVV10": 295, "r²SCAN": 293, "PBEsol": 269, "LDA": 283}, "C11_GPa": {"r²SCAN+rVV10": 276, "r²SCAN": 275, "PBEsol": 259, "LDA": 270}, "C12_GPa": {"r²SCAN+rVV10": 122, "r²SCAN": 118, "PBEsol": 118, "LDA": 125}, "C13_GPa": {"r²SCAN+rVV10": 102, "r²SCAN": 100, "PBEsol": 102, "LDA": 107}, "C44_GPa": {"r²SCAN+rVV10": 83, "r²SCAN": 83, "PBEsol": 76, "LDA": 79}, "sound_speed_along_c_km_per_s": {"r²SCAN+rVV10": 8.66, "r²SCAN": 8.65, "PBEsol": 8.35, "LDA": 8.47}, "gap_eV": {"r²SCAN+rVV10": 2.8, "r²SCAN": 2.83, "PBEsol": 2.25, "LDA": 2.35, "HSE06": 3.6}, "lattice_constants_A": {"r²SCAN+rVV10": [3.278, 5.156], "r²SCAN": [3.283, 5.165], "PBEsol": [3.283, 5.148], "LDA": [3.257, 5.109]}, "what_explains_them_in_r²SCAN+rVV10": {"c_over_a": 1.573, "mean_u": 0.3853, "least_and_most_buckling_of_a_column_A": [0.09, 0.76], "volume_per_cation_site_A3": 23.99, "density_g_per_cm3": 4.129, "by_element": {"Al": {"coordination": 3.9, "bond_A": 1.923, "bader_charge_e": 2.48, "born_charge_11_33_e": [2.61, 2.72], "shift_against_N_pm_per_MV_per_cm": 0.31, "shift_against_N_pm_per_percent_of_strain": 0.77}, "La": {"coordination": 4.1, "bond_A": 2.35, "bader_charge_e": 1.82, "born_charge_11_33_e": [3.8, 3.98], "shift_against_N_pm_per_MV_per_cm": 0.51, "shift_against_N_pm_per_percent_of_strain": 1.87}, "N": {"coordination": 3.5, "bond_A": 1.933, "bader_charge_e": -2.37, "born_charge_11_33_e": [-2.8, -2.93]}}, "mean_stress_in_the_plane_GPa": 3.4, "effective_polar_frequency_11_33_per_cm": [511, 472], "ions'_part_of_the_permittivity_33": {"linear": 8.01, "between fields of ±1 MV/cm": 7.99}, "with_the_ions_clamped": {"e33_C_per_m2": -0.6, "C33_GPa": 388}, "ions'_part_of_e33_C_per_m2": {"linear": 1.93, "between strains of ±0.5%": 1.93}}}}, "changes": {"from": "AlN with La on 16.7% of the cation sites, as a (0001) film at 0% biaxial strain", "the wurtzite phase's static permittivity along c": {"r²SCAN+rVV10": 0.14, "r²SCAN": 0.12, "PBEsol": 0.18, "LDA": 0.17, "methods_agree_on_the_sign": "yes"}, "the wurtzite phase's e33, in C/m²": {"r²SCAN+rVV10": 0.16, "r²SCAN": 0.16, "PBEsol": 0.17, "LDA": 0.17, "methods_agree_on_the_sign": "yes"}, "the wurtzite phase's d33 with its plane clamped, in pm/V": {"r²SCAN+rVV10": 0.73, "r²SCAN": 0.72, "PBEsol": 0.9, "LDA": 0.85, "methods_agree_on_the_sign": "yes"}, "the wurtzite phase's thickness coupling kt², in %": {"r²SCAN+rVV10": 1.2, "r²SCAN": 1.2, "PBEsol": 1.5, "LDA": 1.4, "methods_agree_on_the_sign": "yes"}, "the wurtzite phase's C33, in GPa": {"r²SCAN+rVV10": -15, "r²SCAN": -14, "PBEsol": -15, "LDA": -16, "methods_agree_on_the_sign": "yes"}}, "r²SCAN+rVV10_structure_of_the_wurtzite_phase": {"cell_A": [[9.833, 0.0, 0.0], [0.0, 11.354, 0.0], [0.0, 0.0, 10.313]], "fractional_positions": {"Al": "0.0042 0.9994 0.9975; 0.1593 0.2465 0.9953; 0.9938 0.1587 0.2418; 0.1609 0.4051 0.2402; 0.9896 0.0006 0.4992; 0.1496 0.2531 0.4917; 0.9952 0.1655 0.7472; 0.1586 0.4061 0.7538; 0.0126 0.5058 0.9928; 0.1580 0.7551 0.0067; 0.0073 0.6778 0.2467; 0.1541 0.9269 0.2446; 0.9929 0.5000 0.5111; 0.1462 0.7639 0.5042; 0.9927 0.6702 0.7506; 0.1498 0.9228 0.7576; 0.3263 0.9979 0.9983; 0.4984 0.2521 0.0076; 0.3263 0.1776 0.2407; 0.5098 0.3950 0.2431; 0.5070 0.2431 0.4872; 0.3255 0.1543 0.7539; 0.3287 0.4869 0.0176; 0.4959 0.7540 0.9976; 0.5057 0.9291 0.2568; 0.5142 0.7588 0.5207; 0.5007 0.9201 0.7539; 0.8308 0.2532 0.9859; 0.6727 0.1568 0.2581; 0.6779 0.9952 0.4991; 0.8325 0.2489 0.5109; 0.6660 0.1594 0.7371; 0.8430 0.4210 0.7516; 0.6655 0.5007 0.9994; 0.8509 0.7516 0.9933; 0.8460 0.9195 0.2585; 0.6802 0.5006 0.5189; 0.8352 0.7481 0.5131; 0.6795 0.6748 0.7556; 0.8436 0.9141 0.7443", "La": "0.3296 0.0072 0.4935; 0.5094 0.3912 0.7520; 0.3297 0.6719 0.2455; 0.3288 0.4914 0.4739; 0.3208 0.6762 0.7507; 0.6730 0.0040 0.9985; 0.8500 0.4090 0.2518; 0.6716 0.6786 0.2500", "N": "0.9967 0.0039 0.1841; 0.1512 0.2447 0.1806; 0.9902 0.1633 0.4353; 0.1175 0.4044 0.4211; 0.9964 0.0076 0.6858; 0.1600 0.2427 0.6865; 0.9964 0.1639 0.9336; 0.1660 0.4092 0.9412; 0.0396 0.5243 0.1737; 0.1466 0.7738 0.1849; 0.9946 0.6624 0.4390; 0.1308 0.9132 0.4256; 0.0062 0.5026 0.6983; 0.1242 0.7729 0.6845; 0.0080 0.6659 0.9342; 0.1639 0.9175 0.9454; 0.3294 0.0084 0.2012; 0.5080 0.2318 0.1906; 0.3257 0.2115 0.4204; 0.5428 0.4018 0.4381; 0.3217 0.9905 0.7183; 0.4899 0.1989 0.6640; 0.3316 0.1682 0.9437; 0.4945 0.4169 0.9716; 0.3358 0.4573 0.2037; 0.4988 0.7894 0.1707; 0.3305 0.7085 0.4884; 0.5295 0.9065 0.4388; 0.3107 0.4792 0.6921; 0.5304 0.7654 0.7004; 0.3279 0.6580 0.9896; 0.4732 0.9074 0.9323; 0.6765 0.9963 0.2241; 0.8269 0.2175 0.1691; 0.6754 0.1618 0.4444; 0.8346 0.4145 0.4801; 0.6752 0.9962 0.6980; 0.8314 0.2502 0.6955; 0.6567 0.2020 0.9158; 0.8415 0.4214 0.9469; 0.6500 0.4872 0.1781; 0.8639 0.7686 0.1769; 0.6691 0.6629 0.4768; 0.8360 0.9095 0.4477; 0.6925 0.5148 0.7037; 0.8370 0.7521 0.6960; 0.6714 0.6714 0.9500; 0.8652 0.9052 0.9253"}}, "run_times": ["one phase's search with PET-MAD, and its r²SCAN+rVV10 relaxations in our DFT code (96 atoms): 182 s on 4 vCPUs (AMD EPYC).", "one phase's search with PET-MAD, and its r²SCAN+rVV10 relaxations in our DFT code (96 atoms): 133 s on 8 vCPUs (AMD EPYC).", "one phase's r²SCAN+rVV10 relaxations in our DFT code as a clamped film, with starts and steps from PET-MAD (96 atoms): 127 s on 8 vCPUs (AMD EPYC).", "r²SCAN+rVV10 relaxations and responses to fields and strains, for 1 phase, in our DFT code (96 atoms): 602 s on 16 vCPUs (AMD EPYC).", "the phases relaxed again in r²SCAN, in our DFT code, with steps from PET-MAD (96 atoms): 51 s on 8 vCPUs (AMD EPYC).", "r²SCAN relaxations and responses to fields and strains, for 1 phase, in our DFT code (96 atoms): 1,654 s on 16 vCPUs (Intel Xeon).", "the phases relaxed again in PBEsol, in our DFT code, with steps from PET-MAD (96 atoms): 109 s on 8 vCPUs (Intel Xeon).", "PBEsol relaxations and responses to fields and strains, for 1 phase, in our DFT code (96 atoms): 368 s on 16 vCPUs (AMD EPYC).", "the phases relaxed again in LDA, in our DFT code, with steps from PET-MAD (96 atoms): 172 s on 8 vCPUs (Intel Xeon).", "LDA relaxations and responses to fields and strains, for 1 phase, in our DFT code (96 atoms): 252 s on 16 vCPUs (AMD EPYC).", "HSE06 single points in our DFT code, with a search for lower electronic states (96 atoms): 177 s on 16 vCPUs (AMD EPYC)."]}